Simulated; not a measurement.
{"formula": "Sb2S3", "space_group": "Pnma", "property": "sound speeds, the Debye temperature, and rough estimates of the thermal conductivity", "method": {"name": "Christoffel's equation for sound, starting from the crystal as relaxed in vdW-DF-cx", "program": "VASP 6.6.1", "run_in": "vdW-DF-cx", "by_quantity": ["Debye temperature, longitudinal speed of sound, transverse speed of sound: vdW-DF-cx, from the elastic constants"], "in_general": "The elastic constants, from strained cells in the ground state's own method, give the speeds and the Debye temperature. Cahill's model gives the conductivity of a glass, and Slack's formula a rough one for the crystal, with no scattering calculated and the anharmonicity guessed from Poisson's ratio. In our test on 51 measured crystals, with r²SCAN's elastic constants, Slack's was typically off by a factor of 2.6, either way. The ground state's own program gives the stresses. Our own scripts fit the elastic constants to them, and apply the published formulas."}, "notes": ["Its strongest bonds join up in one direction at most, so the forces between its chains, molecules, ions or lone atoms set most of its speeds. Vibrations, which are left out, would soften those forces."], "values": {"longitudinal_sound_speed_of_a_polycrystal_in_km/s": 3.53, "shear_sound_speed_of_a_polycrystal_in_km/s": 2.02, "Debye_mean_of_the_sound_speeds_in_km/s": 2.18, "highest_sound_speed_in_any_direction_in_km/s": 4.49, "lowest_sound_speed_in_any_direction_in_km/s": 1.49, "acoustic_impedance_of_a_polycrystal_in_MRayl": 16.8, "Debye_temperature_from_the_elastic_constants_in_K": 226, "least_lattice_thermal_conductivity_at_300_K_by_Cahill's_model_in_W/(m_K)": 0.49, "lattice_thermal_conductivity_at_300_K_by_Slack's_formula_in_W/(m_K)": 1.4}, "structure": {"cell": {"a": 11.227, "b": 3.846, "c": 10.979}, "sites": [["Sb", "4c", 0.022, 0.25, 0.1733], ["Sb", "4c", 0.3465, 0.25, 0.9652], ["S", "4c", 0.0503, 0.25, 0.6265], ["S", "4c", 0.2106, 0.25, 0.3061], ["S", "4c", 0.3748, 0.25, 0.5586]], "relaxed_in": "vdW-DF-cx", "starting_structure": "a measured one from the Crystallography Open Database"}, "notes_on_the_results": {"notes": ["Sound, from the elastic constants by VASP's vdW-DF-cx: in a polycrystal 3.53 km/s lengthwise and 2.02 in shear, from a bulk modulus of 33.4 GPa, a shear modulus of 19.3 GPa and a density of 4.76 g/cm³. Its acoustic impedance is 16.8 MRayl.", "The three waves' speeds in km/s are 2.91, 1.93 and 1.49 along a; 4.49, 2.65 and 1.49 along b; 3.56, 2.65 and 1.93 along c. Over all directions they range from 1.49 to 4.49.", "Debye temperature: 226 K, from a mean speed of 2.18 km/s, which is over the single crystal's directions and weights the slowest waves most.", "Cahill's model gives 0.49 W/(m K) at 300 K for the conductivity that its lattice would have as a glass, which is roughly the least that it could have.", "Slack's formula gives 1.4 W/(m K) at 300 K, for 20 atoms in the primitive cell and a Grüneisen parameter of 1.54, which is only guessed from Poisson's ratio, 0.26. No scattering of phonons was calculated."]}, "run_times": {"this_calculation": ["The learned potential PET-OMat, finite-difference Hessian to precondition DFT's relaxation, 7 runs (20 atoms): 9 to 14 s each on 4 vCPUs (Intel Xeon), summing to 81 s.", "VASP, vdW-DF-cx relaxation in a fixed cell for the elastic constants, 7 runs (20 atoms, 40 k-points): from 4.2 min (2 steps) to 14 min (8 steps) on 32 vCPUs, summing to 59 min.", "Together these used 31 vCPU-hours."]}}